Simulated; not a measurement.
{"formula": "Ca2AuN", "space_group": "Cmcm", "property": "relaxed structure and formation energy", "method": {"name": "r²SCAN", "program": "our DFT code", "known_error": "On compounds other than oxides and halides in our tests, it missed measured formation enthalpies by 0.06 eV per atom and volumes by 1.6% on average. Its competing phases and elements may have used any of our builds. Put on one zero, their energies agreed within 0.13 meV per atom in nine of ten, but about one magnetic run in fifty ended in another state."}, "notes": ["A learned potential took the relaxation's first steps, and DFT finished it. No distortion of lower symmetry was looked for, except any that an order of spins or orbitals brings, so the crystal may be unstable against one.", "The values with spin–orbit coupling rest on a further run, with no atom moved. All the others leave it out. In our tests on six compounds, our DFT code and VASP differed by 0.01 eV per atom on average in the coupling's effect on the formation energy.", "The hull is built from a list of measured and predicted phases of these elements, in the same method. Most of those were relaxed by a learned potential and then loosely by DFT, which in a few left the potential's cell as it was.", "In our tests the cohesive energies of 22 transition metals missed by 0.4 eV per atom on average, and a compound carries its elements' errors in proportion.", "A label such as Ca1 counts that element's sites, in the structure's order.", "The formation energy is relative to fcc Ca, fcc Au and N₂ molecules.", "Our list of phases has no other structure of this formula, so none was compared."], "caution": "Some of these results are doubtful; see the notes after them.", "values": {"formation_energy_eV_per_atom": -0.92, "energy_above_hull_meV_per_atom": 0, "cohesive_energy_eV_per_atom": 4.01, "band_gap_eV": 0.0, "states_at_fermi_level_per_eV_per_atom": 0.08, "unenhanced_sommerfeld_coefficient_mJ_per_K2_per_mol_of_atoms": 0.18, "density_g_per_cm3": 6.15, "volume_Å3_per_atom": 19.66, "magnetic_order": "none", "formation_energy_with_spin_orbit_eV_per_atom": -0.908, "band_gap_with_spin_orbit_eV": 0.0, "states_at_fermi_level_with_spin_orbit_per_eV_per_atom": 0.07, "dimensions_of_bonding": 3, "is_polar": false, "nearest_neighbours_Å": {"Ca–N": 2.39, "Au–Au": 2.86}, "neighbours": {"Ca1": "2 N at 2.39 Å (95° apart), 6 Au (2 at 3.16 and 4 at 3.24 Å) and 1 Ca at 3.25 Å", "Ca2": "4 N (2 at 2.41 and 2 at 2.49 Å) and 1 Au at 3.19 Å [CaN₄, with angles of 94, 97 and 161°]", "Au": "4 Au (2 at 2.86 and 2 at 3.53 Å) and 7 Ca (2 at 3.16, 1 at 3.19 and 4 at 3.24 Å)", "N": "6 Ca (2 at 2.39, 2 at 2.41 and 2 at 2.49 Å) [NCa₆ octahedron, angles 83 to 96°]"}, "lowest_mixture_of_other_formulas": [{"formula": "Ca3N2", "space_group": "Ia-3", "share_of_atoms": 0.5, "formation_energy_eV_per_atom": -0.953, "structure_is_from": "the Materials Project"}, {"formula": "Ca3Au5", "space_group": "P-62m", "share_of_atoms": 0.4, "formation_energy_eV_per_atom": -0.8, "structure_is_from": "Alexandria"}, {"formula": "CaN", "space_group": "C2/m", "share_of_atoms": 0.1, "formation_energy_eV_per_atom": -0.856, "structure_is_by_analogy": true}], "energy_above_that_mixture_meV_per_atom": -38}, "measured": ["Measured at an unlisted temperature: a = 3.581 Å, b = 18.064 Å and c = 4.919 Å (Henry and Weller, Angewandte Chemie International Edition, 1998; COD 1510065). The relaxed volume is 1.1% smaller. In the measured cell, the relaxed fractional coordinates put every atom within 0.04 Å of its measured place.", "Measured: volume 19.89 Å³/atom (diffraction)."], "structure": {"cell": {"a": 3.532, "b": 18.121, "c": 4.915}, "sites": [["Ca", "4c", 0, 0.1044, 0.25], ["Ca", "4c", 0, 0.2838, 0.25], ["Au", "4c", 0, 0.4596, 0.25], ["N", "4c", 0, 0.6933, 0.25]], "relaxed_in": "r²SCAN", "before_relaxation": {"source": "a measured one from the Crystallography Open Database", "space_group": "Cmcm", "cell": {"a": 3.581, "b": 18.064, "c": 4.919}, "sites": [["Ca", "4c", 0, 0.1023, 0.25], ["Ca", "4c", 0, 0.285, 0.25], ["Au", "4c", 0, 0.4597, 0.25], ["N", "4c", 0, 0.6934, 0.25]]}}, "notes_on_the_results": {"notes": ["The states at the Fermi level are averaged over about 0.1 eV. Its bands overlap so little that this average may be what gives it most of them, so they and the Sommerfeld coefficient are only rough.", "Through its 2 N, Ca1 shares an edge with 1 Ca, and corners with 8 Ca (Ca–N–Ca 95 to 179°). Through its 4 N, Ca2 shares edges with 5 Ca, and corners with 10 Ca (Ca–N–Ca 94 to 179°). That count leaves out Au.", "The relaxed crystal is itself among the listed phases, one from the Materials Project, and the Materials Project or the COD lists a sample in its space group.", "No moments survive from a start with parallel spins.", "It has no gap, as the valence and conduction bands overlap, by at least 0.17 eV.", "With spin–orbit coupling it has no gap, as the valence and conduction bands overlap by at least 0.06 eV. Without it there is none, as they overlap by at least 0.17 eV. The two overlaps come from different k-points, so a change in them needn't all be the coupling's.", "Its bands, in r²SCAN, touch or overlap only slightly, and that functional can close a real gap."]}, "run_times": {"relaxation_and_ground_state": ["Our DFT code, r²SCAN single point, 4 runs (8 atoms): from 7 s (60 k-points, spin-polarised) to 14 s (80 k-points, spin-polarised, light settings) on 4 vCPUs (AMD EPYC), summing to 40 s.", "Our DFT code, r²SCAN relaxation (8 atoms, 288 k-points, 4 steps): 5 s on 16 vCPUs (AMD EPYC).", "Our DFT code, r²SCAN single point with band energies, 2 runs (8 atoms, 189 k-points): 6 s (bands at 179 k-points) and 7 s (bands at 763 k-points) on 16 vCPUs (AMD EPYC).", "Our DFT code, r²SCAN single point with band energies, 2 runs (8 atoms, 189 k-points): 8 s (bands at 43 k-points) and 8 s (bands at 30 k-points) on 4 vCPUs (AMD EPYC).", "Our DFT code, r²SCAN single point with density of states (8 atoms, 120 k-points, 960-point k-mesh for the density of states): 11 s on 4 vCPUs (AMD EPYC).", "Our DFT code, r²SCAN+SOC single point with density of states (8 atoms, 120 k-points, 960-point k-mesh for the density of states): 38 s on 16 vCPUs (AMD EPYC).", "Our DFT code, r²SCAN+SOC single point with band energies (8 atoms, 120 k-points, bands at 13 k-points): 10 s on 16 vCPUs (AMD EPYC).", "Together these used 22 vCPU-minutes."]}}